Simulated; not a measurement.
{"formula": "SrCaGa4", "space_group": "Immm", "property": "optical response and colour of a metal", "method": {"name": "r²SCAN", "program": "dft", "known_error": "In our tests on 21 metals, its reflectance near 633 nm missed the measured one by 4 percentage points in the median, but by 19 to 28 in copper, TiN and AuAl₂, and in an earlier test by 38 in VN."}, "notes": ["The spectrum is that of independent particles, without local fields or spin–orbit coupling. The free electrons' damping isn't calculated, but taken as 0.1 eV. The transitions between bands are smeared by 0.1 eV, and their lifetimes, which would smooth peaks and dips, are left out.", "A reflectance is a flat surface's at normal incidence, and the colour is that of its mirror reflection in daylight. They and ε are means over polarisations. The film is free-standing and has that mean ε, and the sunlight is AM1.5G. The sphere is far smaller than the wavelength, and a value for a range is a mean over photon energy. The dip is the lowest clear local minimum from 390 to 750 nm, and its place is only rough.", "The lowest plasmon is taken as the first energy at which ε₁ rises through zero with an ε₂ under 2, or under 5 if that zero is sharp. The strongest peak of energy loss can lie far higher. Over 8 eV ε₁ often grazes zero, so the plasmon can be many eV wide, and another zero could have counted. Its energy hasn't been tested against measurement."], "structure": {"cell": {"a": 4.273, "b": 7.413, "c": 9.224}, "sites": [["Sr", "2a", 0, 0, 0], ["Ca", "2c", 0.5, 0.5, 0], ["Ga", "8l", 0, 0.3338, 0.2488]], "relaxed_in": "r²SCAN", "starting_structure": "a calculated one from the Alexandria database"}, "values": {"unscreened_plasma_energy_of_free_electrons_eV": 3.99, "least_unscreened_plasma_energy_over_polarisations_eV": 3.19, "polarisation_of_plasmon_and_onset": "along a", "lowest_plasmon_eV": 12.2, "interband_onset_eV": null, "reflectance_percent": {"450 nm": 33, "550 nm": 49, "633 nm": 53, "650 nm": 53}, "permittivity_at_633_nm": {"ε1": -0.31, "ε2": 20}, "dip_in_reflectance": {"wavelength_nm": 480, "reflectance_percent": 30}, "interband_ε2": {"0.5 eV": 14, "0.75 eV": 18, "1 eV": 16, "1.25 eV": 11, "1.5 eV": 8.5, "2 eV": 19, "3 eV": 14, "5 eV": 6.9}, "plasmonic_quality_−ε1/ε2_at_633_nm": 0.02, "colour_CIELAB": {"L*": 74, "a*": 4, "b*": 17, "C*": 17}, "sunlight_absorbed_by_an_opaque_piece_percent": 52, "daylight_through_a_10_nm_film_percent": 37, "width_of_hyperbolic_range_eV": 0.0, "absorption_of_a_small_sphere_in_water_um2_per_um3": {"400 to 700 nm": 15, "700 to 1350 nm": 5.8}, "mean_interband_ε2_from_800_to_2500_nm": 14}, "ground_state": {"method": "r²SCAN", "program": "dft", "energy_above_hull_meV_per_atom": 21, "magnetic_order": "none"}, "notes_on_the_results": {"notes": ["The free electrons' plasma energy is 3.99 eV (4.4 along a, 4.3 along b and 3.2 along c). The plasmon is given for light polarised along a, where the crystal conducts best. That polarisation's ε₁ first rises through zero at 1.40 eV, but with an ε₂ of 12 that is too damped to count as a plasmon. The lowest zero that is sharp, or has little loss, is the plasmon at 12.20 eV. By axis, the lowest plasmons are: none under 8 eV (a zero at 1.40 eV is too damped) along a, none under 8 eV (a zero at 1.38 eV is too damped) along b and 0.96 eV along c.", "Up to 8 eV, the mean ε₂ of the transitions between bands has local peaks of 18 at 0.8 eV, 21 at 1.8 eV and 15 at 3.2 eV. For light polarised along a, the ε₂ of the transitions between bands is already over 1 at 0.3 eV, the lowest energy that is looked at, so no onset is given. A clear window, in which it stays under 1 just above the plasmon, is looked for only where the plasmon lies under 5 eV.", "At 633 nm, by axis, ε is −4.7 + 23i along a, −2.7 + 23i along b and 6.4 + 13i along c. Depending on the polarisation, it reflects 60% along a, 58% along b and 42% along c, a contrast of 18 points.", "Between 0.5 and 5 eV, a small sphere of it in water absorbs with its most prominent peak at 2.40 eV, where its cross-section for each volume is 26 μm² per μm³ and ε is −1.5 + 8.2i for the polarisation that absorbs most. By 5 eV that cross-section has risen further, to 79. The sphere's plasmon needs ε₁ near −3.5 and a small ε₂.", "From 3.12 eV to 4.89 eV, ε₁ is negative for one polarisation and positive for another, and that is the widest of several such stretches. But to count as hyperbolic it has to be larger in size than ε₂ in both, and no such range is 0.05 eV wide. Within that stretch it comes nearest at 3.75 eV, where ε is −7.0 + 11i along a, −7.0 + 11i along b and 5.7 + 9.2i along c."]}, "run_times": {"this_property": ["r²SCAN single point with independent-particle optics (6 atoms, 432 k-points, 216-point k-mesh for the optics, 89 bands, k·p interpolation between the k-points): 77 s on 4 vCPUs (Intel Xeon)."]}}